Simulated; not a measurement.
{"formula": "Rb2KCmF6", "space_group": "P2_1/c", "property": "relaxed structure and formation energy", "method": {"name": "r²SCAN", "program": "dft", "known_error": "On compounds of Pa to Cm in our tests, with or without rVV10, it missed over 50 measured formation enthalpies by 0.07 to 0.08 eV per atom and 147 volumes by 2.2% on average."}, "notes": ["DFT took every step of the relaxation. No distortion of lower symmetry was looked for, except any that an order of spins or orbitals brings, so the crystal may be unstable against one.", "The values with spin–orbit coupling rest on a further run, with no atom moved and the spins started along c. All the others leave it out. With Pa to Cm we haven't tested the coupling's effect on the formation energy against measurement, and it can differ much between functionals and between programs.", "The hull is built from a list of measured and predicted phases of these elements, in the same method. Most of those were relaxed by a learned potential and then loosely by DFT, which in a few left the potential's cell as it was.", "In our tests the cohesive energies of Th to Cm missed by up to 1 eV per atom.", "The density takes Cm's mass number as 247.", "A label such as F1 counts that element's sites, in the structure's order.", "Our list of phases has no other structure of this formula, so none was compared.", "Nearly all the compounds of Cm from which the hull is built are copies of like elements' compounds, so a missing competing phase is likelier than usual.", "Curium has no stable isotope, so this crystal is radioactive.", "The gap of a halide in r²SCAN is typically 25 to 35% too narrow, by our tests.", "With spin–orbit coupling a gap in r²SCAN is usually too narrow, so it needn't be nearer the real one than the gap without.", "r²SCAN can choose the wrong magnetic order, or give one to a crystal that really has none."], "caution": "Some of these results are doubtful; see the notes after them.", "structure": {"cell": {"a": 6.559, "b": 6.775, "c": 11.306, "beta": 124.62}, "sites": [["Rb", "4e", 0.2296, 0.0509, 0.7469], ["K", "2a", 0, 0, 0], ["Cm", "2d", 0.5, 0, 0.5], ["F", "4e", 0.1744, 0.1887, 0.4521], ["F", "4e", 0.2528, 0.7286, 0.4374], ["F", "4e", 0.3727, 0.0465, 0.2682]], "relaxed_in": "r²SCAN", "before_relaxation": {"source": "a guess, made by putting other elements into another crystal's structure, with its cell estimated from like compounds, by learned potentials and a fit to DFT's volumes", "space_group": "P2_1/c", "cell": {"a": 6.536, "b": 6.709, "c": 11.327, "beta": 124.9}, "sites": [["Rb", "4e", 0.2365, 0.0447, 0.7476], ["K", "2a", 0, 0, 0], ["Cm", "2d", 0.5, 0, 0.5], ["F", "4e", 0.1779, 0.1821, 0.4548], ["F", "4e", 0.2647, 0.7279, 0.443], ["F", "4e", 0.3679, 0.0424, 0.2721]]}}, "values": {"formation_energy_eV_per_atom": -3.445, "energy_above_hull_meV_per_atom": 33, "cohesive_energy_eV_per_atom": 4.58, "band_gap_eV": 4.23, "gap_is_direct": true, "least_direct_gap_eV": 4.23, "density_g_per_cm3": 4.59, "volume_Å3_per_atom": 20.67, "magnetic_order": "ferromagnetic", "kind_of_order_is_decided_in_this_method": false, "net_moment_μB_per_formula_unit": 7.0, "formation_energy_with_spin_orbit_eV_per_atom": -3.435, "band_gap_with_spin_orbit_eV": 3.48, "dimensions_of_bonding": 3, "is_polar": false, "nearest_neighbours_Å": {"Cm–F": 2.27, "K–F": 2.6, "Rb–F": 2.79}, "neighbours": {"Rb": "8 F at 2.79 to 3.46 Å [1 more F at 3.91 Å]", "K": "6 F (2 at 2.60, 2 at 2.62 and 2 at 2.64 Å) [KF₆ octahedron, angles 85 to 95°]", "Cm": "6 F (2 at 2.27 and 4 at 2.28 Å) [CmF₆ octahedron]", "F1": "1 Cm at 2.27 Å, 1 K at 2.60 Å and 3 Rb (1 at 2.82, 1 at 3.10 and 1 at 3.28 Å)", "F2": "1 Cm at 2.28 Å, 1 K at 2.64 Å and 3 Rb (1 at 2.81, 1 at 3.02 and 1 at 3.46 Å)", "F3": "1 Cm at 2.28 Å, 1 K at 2.62 Å and 2 Rb at 2.79 and 2.85 Å"}, "shortest_distances_of_other_pairs_Å": {"Rb–K": 3.81, "Rb–Cm": 3.85}, "lowest_mixture_of_other_formulas": [{"formula": "Rb2CmF5", "space_group": "Pnma", "share_of_atoms": 0.8, "formation_energy_eV_per_atom": -3.615, "structure_is_by_analogy": true}, {"formula": "KF", "space_group": "Fm-3m", "share_of_atoms": 0.2, "formation_energy_eV_per_atom": -2.929, "structure_is_from": "the Materials Project"}], "energy_above_that_mixture_meV_per_atom": 33}, "notes_on_the_results": {"notes": ["The lowest orders that were compared lie within 1 meV per magnetic atom of each other, so in this method the crystal would order only below about 10 K, if at all, unless other pairs of spins couple more strongly.", "The formation energy is relative to bcc Rb, bcc K, antiferromagnetic distorted double hcp Cm and F₂ molecules.", "The relaxed crystal is itself among the listed phases, one built by analogy with a form of Rb₂KYF₆.", "The magnetic order is undecided, since the lowest states are too close to rank with confidence.", "The gap depends on the order: in r²SCAN and on the same k-points, another state, with opposed spins and no net moment, has a gap that is 0.07 eV wider.", "The band gap is direct, at Γ. Both edges of the gap belong to the majority spin."]}, "run_times": {"relaxation_and_ground_state": ["r²SCAN single point, 5 runs (20 atoms, spin-polarised): from 43 s (18 k-points, light settings) to 79 s (24 k-points) on 4 vCPUs (Intel Xeon), summing to 4.8 min.", "r²SCAN single point, 11 runs (spin-polarised): from 14 s (20 atoms, 18 k-points, light settings) to 1.7 min (40 atoms, 50 k-points) on 16 vCPUs (Intel Xeon), summing to 7.5 min.", "r²SCAN relaxation (20 atoms, 24 k-points, spin-polarised, 8 steps): 2.0 min on 16 vCPUs (Intel Xeon).", "r²SCAN single point with band energies, 3 runs (20 atoms, spin-polarised): from 38 s (18 k-points, bands at 16 k-points) to 1.9 min (100 k-points, bands at 79 k-points) on 16 vCPUs (Intel Xeon), summing to 3.4 min.", "r²SCAN+SOC single point with band energies, 2 runs (20 atoms, 18 k-points): 2.3 min (bands at 16 k-points) and 12 min (with a search for the band edges over many further k-points) on 16 vCPUs (Intel Xeon).", "Together these used 7.5 vCPU-hours."]}}